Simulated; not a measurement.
{"formula": "Tl2CrF5", "space_group": "P4/mmm", "property": "electric field gradients and quadrupole couplings", "method": {"name": "r²SCAN+U (U = 1 eV on Cr)", "program": "dft", "known_error": "In our tests on 74 crystals, none a known magnet or with a U, 83 quadrupole couplings lay typically 10% from the measured ones, but small ones can be far off, and in four salts with nearly degenerate d orbitals Fe's Mössbauer splittings were mostly 1.6 to 3 times too large."}, "notes": ["The gradients are for atoms at rest. Vzz is the tensor's principal value of largest size. A coupling is the size of eQVzz/h, for the isotope's tabulated quadrupole moment Q (Stone, IAEA, INDC(NDS)-0833, 2021). A site's number counts its element's sites in the structure's order.", "Spin–orbit coupling is left out, which can move the gradients at and beside Tl. In our tests it moved some heavy elements' by next to nothing, and Bi's in Bi₂Se₃ by over half.", "We haven't compared a gradient at Tl with measurement, so the known error doesn't cover it.", "The gradients are those of the magnetic state, whose order, uneven filling of the orbitals or slight distortion can give a site a gradient or an asymmetry that the structure's symmetry forbids. Where it makes a site's atoms differ, the largest is given. An NQR line leaves out the hyperfine field of that order, which would split it.", "The remaining notes are on the crystal's structure and ground state.", "In our tests on five chlorides and bromides, the gap in r²SCAN with a U was up to 1.5 eV too narrow. We have tested no fluoride, whose gap may be several eV too narrow.", "With spin–orbit coupling a gap in r²SCAN+U is usually too narrow, so it needn't be nearer the real one than the gap without.", "r²SCAN+U can choose the wrong magnetic order, or give one to a crystal that really has none."], "structure": {"cell": {"a": 6.234, "c": 3.867}, "sites": [["Tl", "2e", 0, 0.5, 0.5], ["Cr", "1a", 0, 0, 0], ["F", "1b", 0, 0, 0.5], ["F", "4j", 0.2155, 0.2155, 0]], "relaxed_in": "r²SCAN+U (U = 1 eV on Cr)", "starting_structure": "a calculated one from the Alexandria database"}, "values": {"sites": {"Tl": {"Vzz_1e21_V_per_m2": 5.76, "asymmetry": 0.25}, "Cr": {"Vzz_1e21_V_per_m2": 5.38, "asymmetry": 0.0, "Vzz_axis": "along c (towards a neighbouring F)", "isotope": "53Cr", "quadrupole_coupling_size_MHz": 19.5, "highest_NQR_line_MHz": 9.76}, "F1": {"Vzz_1e21_V_per_m2": 12.3, "asymmetry": 0.0}, "F2": {"Vzz_1e21_V_per_m2": 6.6, "asymmetry": 0.04}}}, "ground_state": {"method": "r²SCAN+U", "program": "dft", "energy_above_hull_meV_per_atom": 14, "magnetic_order": "antiferromagnetic"}, "notes_on_the_results": {"notes": ["By Löwdin's projections, Cr's d orbitals hold 4.09 electrons, and dxy + dx²−y² − (dxz + dyz)/2 − dz² is +0.09, with z along the axis of Vzz. These counts move charge from anions to cations, so they compare only between sites with like neighbours, and to about 0.03 electron. A positive imbalance makes Vzz more positive, but uneven p orbitals, which aren't counted, often outweigh it."]}, "run_times": {"this_property": ["r²SCAN+U single point with electric field gradients (16 atoms, 5×5×5 k-mesh, spin-polarised): 36 s on 4 vCPUs (Intel Xeon).", "r²SCAN+U single point (16 atoms, 5×5×5 k-mesh, spin-polarised): 42 s on 4 vCPUs (Intel Xeon).", "Together these used 5.2 vCPU-minutes."]}}